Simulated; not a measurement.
{"formula": "ScRu2Si", "space_group": "Cmcm", "property": "Mössbauer parameters", "of": {"nucleus": "99Ru"}, "method": {"name": "r²SCAN", "program": "dft", "known_error": "In our tests its isomer shifts missed 11 measured ones by 0.06 mm/s on average, of a range of 1.9."}, "notes": ["The parameters are for atoms at rest. Velocities are for the γ ray of 89.4 keV. The coupling is eQVzz, for the excited level's tabulated quadrupole moment Q of +231 mb (Stone, IAEA, INDC(NDS)-0833, 2021).", "The isomer shift is against Ru metal, from the density at the nucleus by a straight line that is fitted to the measured shifts of 11 sites. Four of those are complex ions, which we calculated in salts of our own choice. We haven't compared this nucleus's calculated couplings with measured ones."], "values": {"sites": {"Ru": {"isomer_shift_mm_per_s": -0.27, "quadrupole_coupling_mm_per_s": -0.35, "Vzz_1e21_V_per_m2": -4.47, "asymmetry": 0.71, "Vzz_axis": "at 55° to its shortest bond (to Si)"}}}, "structure": {"cell": {"a": 3.095, "b": 10.476, "c": 7.304}, "sites": [["Sc", "4c", 0, 0.0354, 0.25], ["Ru", "8f", 0, 0.3585, 0.0339], ["Si", "4c", 0, 0.7654, 0.25]], "relaxed_in": "r²SCAN", "starting_structure": "a calculated one from the Alexandria database"}, "ground_state": {"method": "r²SCAN", "program": "dft", "energy_above_hull_meV_per_atom": 42, "magnetic_order": "none"}, "notes_on_the_results": {"notes": ["By Löwdin's projections, Ru's d orbitals hold 7.49 electrons, and dxy + dx²−y² − (dxz + dyz)/2 − dz² is −0.20, with z along the axis of Vzz. These counts move charge from anions to cations, so they compare only between sites with like neighbours, and to about 0.03 electron. A positive imbalance makes Vzz more positive, but uneven p orbitals, which aren't counted, often outweigh it."]}, "run_times": {"this_property": ["r²SCAN single point with electric field gradients, 2 runs (8 atoms): 16 s (1,800 k-points) and 34 s (3,456 k-points) on 16 vCPUs.", "r²SCAN single point (8 atoms, 864 k-points): 60 s on 4 vCPUs (Intel Xeon).", "Together these used 17 vCPU-minutes."]}}